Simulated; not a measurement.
{"formula": "YCuOS", "space_group": "P4/nmm", "property": "spin–orbit splittings at the band edges", "method": {"name": "r²SCAN with spin–orbit coupling", "program": "dft", "known_error": "In our tests on 11 semiconductors with no atom heavier than tellurium, r²SCAN's split-off energies were typically 5% under the measured ones (in Carrier and Wei, arXiv:cond-mat/0403409), while its gaps are usually too narrow, and its spin splittings have had only one test against measurement (Sakano et al., arXiv:1205.3005)."}, "notes": ["The bands, and so the gap, were made self-consistent with spin–orbit coupling, with no atom moved.", "The crystal has an inversion, which with time reversal keeps every level twofold, so no band's spins are split.", "The remaining notes are on the crystal's structure and ground state.", "r²SCAN puts Cu's and Ag's filled d levels too high, so such a compound's gap is typically 0.6 to 1.1 eV too narrow, and can close."], "structure": {"origin_choice": 2, "cell": {"a": 3.809, "c": 8.348}, "sites": [["Y", "2c", 0.25, 0.25, 0.3636], ["Cu", "2a", 0.75, 0.25, 0], ["O", "2b", 0.75, 0.25, 0.5], ["S", "2c", 0.25, 0.25, 0.8262]], "relaxed_in": "r²SCAN", "starting_structure": "a calculated one from the Open Quantum Materials Database"}, "values": {"r²SCAN_gap_without_the_coupling_eV": 1.95, "r²SCAN_gap_with_the_coupling_eV": 1.94, "valence_top_at": "Γ", "conduction_bottom_at": "Γ", "valence_spin_splitting_meV": 0, "valence_spin_splitting_coefficient_α_eV_Å": 0, "conduction_spin_splitting_meV": 0, "conduction_spin_splitting_coefficient_α_eV_Å": 0}, "ground_state": {"method": "r²SCAN", "program": "dft", "energy_above_hull_meV_per_atom": 36, "magnetic_order": "none"}, "notes_on_the_results": {"notes": ["Without the coupling, neither edge is a threefold level that lies clear of the other bands, so no split-off energy is given."]}, "run_times": {"this_property": ["r²SCAN+SOC single point with band energies (8 atoms, 72 k-points, with a search for the band edges over many further k-points): 12 s on 16 vCPUs (AMD EPYC)."]}}